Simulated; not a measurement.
{"formula": "TlAg2PtCl8", "space_group": "P-1", "property": "relaxed structure and formation energy", "method": {"name": "r²SCAN+rVV10", "program": "dft"}, "notes": ["The values with spin–orbit coupling rest on a further run, with no atom moved. All the others leave it out.", "The hull is built from a list of measured and predicted phases of these elements, in the same method. Most of those were relaxed by a learned potential and then loosely by DFT, which in a few left the potential's cell as it was.", "In our tests the cohesive energies of 22 transition metals missed by 0.4 eV per atom on average, and a compound carries its elements' errors in proportion.", "Without spin–orbit coupling, which lowers free atoms of Tl, Pb, Bi and Po, the cohesive energy is too high.", "The states at the Fermi level are averaged over about 0.1 eV.", "A label such as Cl1 counts that element's sites, in the structure's order.", "The formation energy is relative to hcp Tl, fcc Ag, fcc Pt and Cl₂ molecules.", "Our list of phases has no other structure of this formula, so none was compared."], "caution": "Some of these results are doubtful; see the notes after them.", "values": {"formation_energy_eV_per_atom": -0.733, "energy_above_hull_meV_per_atom": 82, "cohesive_energy_eV_per_atom": 2.84, "band_gap_eV": 0.0, "states_at_fermi_level_per_eV_per_atom": 0.26, "unenhanced_sommerfeld_coefficient_mJ_per_K2_per_mol_of_atoms": 0.62, "density_g_per_cm3": 5.1, "volume_Å3_per_atom": 24.4, "magnetic_order": "none", "formation_energy_with_spin_orbit_eV_per_atom": -0.724, "band_gap_with_spin_orbit_eV": 0.0, "states_at_fermi_level_with_spin_orbit_per_eV_per_atom": 0.26, "dimensions_of_bonding": 3, "is_polar": false, "nearest_neighbours_Å": {"Pt–Cl": 2.34, "Ag–Cl": 2.52, "Tl–Cl": 2.72}, "neighbours": {"Tl": "6 Cl (2 at 2.72, 2 at 2.96 and 2 at 3.01 Å)", "Ag": "5 Cl (1 at 2.52, 2 at 2.59 and 2 at 2.77 Å)", "Pt": "6 Cl at 2.34 Å [PtCl₆ octahedron]", "Cl1 and Cl2": "1 Pt at 2.34 Å, 1 Ag at 2.77 Å and 1 Tl at 2.96 to 3.01 Å", "Cl3": "1 Pt at 2.34 Å and 1 Ag at 2.52 Å (Pt–Cl–Ag 112°)", "Cl4": "2 Ag at 2.59 Å and 1 Tl at 2.72 Å"}, "lowest_mixture_of_other_formulas": [{"formula": "Ag2PtCl6", "space_group": "R-3", "share_of_atoms": 0.525, "formation_energy_eV_per_atom": -0.721, "structure_is_by_analogy": true}, {"formula": "Tl2PtCl6", "space_group": "Fm-3m", "share_of_atoms": 0.225, "formation_energy_eV_per_atom": -1.04, "structure_is_from": "the Materials Project"}, {"formula": "TlCl3", "space_group": "C2/m", "share_of_atoms": 0.133, "formation_energy_eV_per_atom": -0.939, "structure_is_from": "the Materials Project"}, {"formula": "Ag3Cl4", "space_group": "P-1", "share_of_atoms": 0.117, "formation_energy_eV_per_atom": -0.66, "structure_is_by_analogy": true}], "energy_above_that_mixture_meV_per_atom": 82}, "structure": {"cell": {"a": 5.904, "b": 6.093, "c": 8.203, "alpha": 85.3, "beta": 84.65, "gamma": 88.54}, "sites": [["Tl", "1a", 0, 0, 0], ["Ag", "2i", 0.4179, 0.4457, 0.2443], ["Pt", "1b", 0, 0, 0.5], ["Cl", "2i", 0.187, 0.7918, 0.7017], ["Cl", "2i", 0.2557, 0.8678, 0.2943], ["Cl", "2i", 0.2371, 0.2964, 0.5199], ["Cl", "2i", 0.3065, 0.3306, 0.9661]], "relaxed_in": "r²SCAN+rVV10", "before_relaxation": {"source": "a calculated one from the Alexandria database", "space_group": "P-1", "cell": {"a": 6.266, "b": 6.296, "c": 8.375, "alpha": 83.4, "beta": 83.21, "gamma": 89.26}, "sites": [["Tl", "1a", 0, 0, 0], ["Ag", "2i", 0.4279, 0.4314, 0.2327], ["Pt", "1b", 0, 0, 0.5], ["Cl", "2i", 0.1643, 0.7867, 0.7016], ["Cl", "2i", 0.2263, 0.8502, 0.2967], ["Cl", "2i", 0.2539, 0.2723, 0.5032], ["Cl", "2i", 0.3184, 0.3244, 0.9608]]}}, "notes_on_the_results": {"notes": ["DFT reaches this structure both by itself and after a learned potential has taken the relaxation's first steps. No distortion of lower symmetry was looked for, except any that an order of spins or orbitals brings, so the crystal may be unstable against one.", "Through its 6 Cl, Tl shares edges with 2 Pt, and corners with 8 Ag. Through its 5 Cl, Ag shares an edge with 1 Ag, and corners with 4 Tl and 3 Pt. Through its 6 Cl, Pt shares edges with 2 Tl, and corners with 6 Ag.", "No lower state came from starting with parallel or opposed spins. The first, coarse run had moments, which died in the relaxation.", "Its Fermi level lies about 0.3 eV below a gap of about 0.5 eV, with 1 hole between them for every 12 atoms.", "In our runs, under 1% of the halogen-rich crystals that began from a measured structure were metals without moments. So the real crystal may distort, split its valences or take moments, and have a gap, though HSE06 seldom opened one in such a metal's own structure."], "on_the_method": {"known_error": "On compounds with a large volume per atom in our tests, it missed measured formation enthalpies by 0.06 eV per atom and volumes by 1.7% on average. Its competing phases and elements may have used any of our builds. Put on one zero, their energies agreed within 0.13 meV per atom in nine of ten, but about one magnetic run in fifty ended in another state."}}, "run_times": {"relaxation_and_ground_state": ["The learned potential PET-MAD, first guess at the structure, which DFT may not use (12 atoms): 19 s on 4 vCPUs (AMD EPYC).", "r²SCAN+rVV10 single point, 20 runs: from 5 s (12 atoms, 72 k-points, spin-polarised, light settings) to 35 s (24 atoms, 36 k-points, spin-polarised, light settings) on 16 vCPUs, summing to 4.8 min.", "r²SCAN+rVV10 relaxation, 4 runs (12 atoms): from 4 s (60 k-points, 2 steps) to 97 s (140 k-points, spin-polarised, 7 steps) on 16 vCPUs, summing to 2.8 min.", "r²SCAN+rVV10 single point with band energies (12 atoms, 160 k-points, bands at 412 k-points): 44 s on 16 vCPUs (Intel Xeon).", "r²SCAN+rVV10 single point with density of states (12 atoms, 75 k-points, 600-point k-mesh for the density of states): 8 s on 16 vCPUs (AMD EPYC).", "r²SCAN+rVV10+SOC single point with density of states (12 atoms, 75 k-points, 600-point k-mesh for the density of states): 2.0 min on 16 vCPUs (Intel Xeon).", "Together these used 2.8 vCPU-hours."]}}